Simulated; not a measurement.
{"formula": "AlNSCl3", "space_group": "P2_1/c", "property": "band gap", "method": {"name": "HSE06, without phonons or spin–orbit coupling, but for the values that name the coupling", "program": "dft", "known_error": ""}, "notes": ["HSE06's band edges were sought on its k-mesh, at points where the ground state's bands lie at or near their edges, and where its own levels pointed to a narrower gap. So a place that symmetry doesn't fix is usually taken from those bands, and is only rough.", "Coordinates of k are in the reciprocal axes of the conventional cell."], "values": {"band_gap_eV": 3.57, "gap_type": "indirect", "valence_top_at": "near k = (0.06, 0.04, −0.26)", "conduction_bottom_at": "zone-boundary point k = (0.5, 0.5, −0.5)", "least_direct_gap_eV": 3.62, "least_direct_gap_at": "near k = (0.06, 0.04, −0.26)", "band_gap_with_spin_orbit_eV": 3.56}, "structure": {"cell": {"a": 7.264, "b": 9.389, "c": 9.314, "beta": 117.49}, "sites": [["Al", "4e", 0.2609, 0.1318, 0.1606], ["N", "4e", 0.3958, 0.0439, 0.0463], ["S", "4e", 0.3488, 0.5351, 0.3744], ["Cl", "4e", 0.0872, 0.5271, 0.7086], ["Cl", "4e", 0.1095, 0.18, 0.5439], ["Cl", "4e", 0.4524, 0.6726, 0.1277]], "relaxed_in": "r²SCAN+rVV10", "starting_structure": "a calculated one from the Materials Cloud three-dimensional crystals database, as copied in the data set Massive Atomic Diversity"}, "ground_state": {"method": "r²SCAN+rVV10", "program": "dft", "energy_above_hull_meV_per_atom": 180, "band_gap_eV": 2.76, "magnetic_order": "none"}, "notes_on_the_results": {"notes": ["The gap with spin–orbit coupling is HSE06's, less the 0.01 eV that the coupling takes from the gap in r²SCAN on this structure."]}, "run_times": {"this_property": ["HSE06 single point with band energies (24 atoms, 20 k-points, bands at 7 k-points): 38 s on 32 vCPUs (Intel Xeon).", "r²SCAN single point (24 atoms, 20 k-points): 16 s on 4 vCPUs (Intel Xeon).", "r²SCAN single point (24 atoms, 72 k-points): 7 s on 16 vCPUs (AMD EPYC).", "r²SCAN single point with band energies, 2 runs (24 atoms, 20 k-points): 7 s (bands at 30 k-points) and 15 s (bands at 72 k-points) on 16 vCPUs.", "r²SCAN+SOC single point with band energies (24 atoms, 20 k-points, with a search for the band edges over many further k-points): 19 s on 16 vCPUs (AMD EPYC).", "Together these used 34 vCPU-minutes.", "Of these, the runs added for a study of the band edges with spin–orbit coupling (methods run: r²SCAN, r²SCAN+SOC) used 14 vCPU-minutes.", "A calculation may also rest on runs that weren't added for it."]}}